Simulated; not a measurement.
{"title": "Selective deposition: the packing of a layer of Si(nBu)(OH)₃ [butyltrihydroxysilane] on bare W(110)", "series": [{"series": "Selective deposition: a layer of Si(nBu)(OH)₃ [butyltrihydroxysilane] on each surface", "what_changes": "the surface"}, {"series": "Selective deposition: a layer of each inhibitor on bare W(110)", "what_changes": "the inhibitor"}], "layer": "a layer of SiC₄H₁₁O₃ from Si(nBu)(OH)₃, held by O–W bonds", "equation": "Si(nBu)(OH)₃ → SiC₄H₁₁O₃* + ½ H₂", "notation": "A star marks what is bound to the surface.", "method": {"slab": "The slab was cut from the bulk crystal, with 4 atomic layers. The lowest 2 are held at the bulk's places. Its pattern was then repeated in a wider cell. For this record DFT relaxed all but the 42 held atoms of the slab's 84 (W₈₄), in a periodic cell of 12.94 by 12.94 Å at 118° (1.48 nm²) that is 27.5 Å high.", "dft": "Plane-wave PAW DFT, with a cutoff of 540 eV (around which the plane waves fade out), a 2×2 mesh of k-points shifted from Γ by 0.5 and 0.5 of a step, Gaussian smearing of 0.2 eV and a dipole correction. Each gas is one molecule in a box, at the same cutoff. Structures were converged on r²SCAN+rVV10's own forces, nearly always to 0.04 eV/Å, and to 0.1 unless a doubt says otherwise, by our optimiser, in which a learned potential only chooses the next point. Each energy is then a single point with a search for lower electronic states, magnetic ones included. The values in optB88-vdW, rev-vdW-DF2 and RPBE are such single points on r²SCAN+rVV10's structures, and not those methods' own minima or saddles. RPBE has no dispersion term, so can put a state that dispersion binds, as it does a large adsorbed molecule, far too high.", "form": "Its form is the product of a first reaction on the clean face: scission of its O–H bond. Our rule on r²SCAN+rVV10's rates picked it as the likeliest to last, of the forms that were calculated. The hydrogen that it leaves on the face is taken to go as H₂, with no barrier calculated. The fragment may well go on to lose more, which this layer leaves out.", "search": "Molecules were added one at a time, from 885 starts in all, which the potential PET-MAD (PET-MAD-S 1.6, learned from r²SCAN without spin), with D3(BJ) added, relaxed and ranked. The molecules could change their sites, and evenly spaced starts were tried too. The best were also annealed from 450 K with a second learned potential. At each listed coverage DFT took a few steps from the best few of each search, and relaxed the lowest. A lower packing may exist.", "lower_forms": "In r²SCAN+rVV10, the search for a precursor's reactions on this layer found the layer with a hole 0.66 eV lower. DFT relaxed each such form, in which molecules or protons have moved. The energies below are the lowest forms', but the structures, their other properties and the run times are the first search's. RPBE wasn't run on all those forms, so some energies lack it.", "warnings": "The optimiser's points go through the program's interface for dynamics, which can warn of a trajectory's energy whenever the search jumps to an unrelated structure. A real change of electronic state at a given structure shows against its single point, and is then listed as a doubt."}, "known_errors": ["This method's transition states missed our check against measurements: r²SCAN+rVV10 put 18 of 19, mostly of small molecules on silicon and metals, lower against the gas than experiments do, and was off by 0.38 eV on average (76% of their mean size, or 3.7 decades in a rate at 250 °C), and rev-vdW-DF2 by 0.30 eV (59%). A second check judged r²SCAN+rVV10's mean errors by pass marks that we fixed beforehand. Its measurements are mostly of small molecules, and its desorptions mostly of weakly bound ones, near 200 K. The 55 free-energy barriers to desorption from metals were 22% off, mostly too high, which passes, but is no better than guessing one value for all (rev-vdW-DF2 was 30% off, mostly too low, and misses). Without Au and Ag r²SCAN+rVV10's error is 32%, which would miss. The 31 on bare oxides and graphite were 18% off, which passes (rev-vdW-DF2 was 29% off, and misses). The 20 prefactors of desorption were 1.5 decades off, mostly too high, which only just passes, but is no better than guessing one value for all. The 16 free-energy barriers to a first reaction on metals were 26% off, mostly too low, which misses (rev-vdW-DF2 was 26% off, mostly too low, and misses). The 14 free-energy barriers to a layer's decomposition on metals were 51% off, mostly too high, which misses, and is no better than guessing one value for all (rev-vdW-DF2 was 50% off, and misses). The worst was four times too high, in a perfect layer that left its fragments no free site, and 3 more layers gave no value. The 10 chances that a precursor reacts at a collision were 4.2 decades off, too high in 8, which misses, and is no better than guessing one value for all (rev-vdW-DF2 was 4.0 decades off, too high in 8, and misses). About half of those references are our estimates from the dose that saturates a face, whereas the calculation is for its best site. The 12 chances that H₂ or CH₄ reacts at a collision with a metal were 1.6 decades off, too high in 12, which passes (rev-vdW-DF2 was 1.0 decades off, too high in 10, and passes). The 43 full layers' densities were 27% off, which misses. On metals the outcome was right for 42 of 43 molecules that react on heating, and 18 of 27 that leave whole, which misses. Another 5 of its slowest cases hadn't ended. No rate was checked for a precursor of Mo, Ru or Hf, on a native oxide, or for any precursor on a layer.", "Of 30 random early layers that were searched again, twice as hard and from another seed, 28 (nine on conductors) were compared in r²SCAN+rVV10, as the other two had since been given another form. The full layer's count changed in 10 (36%), by one molecule in seven and by two in three, so its density is rough. At the same coverage the mean energy of adding moved by 0.05 eV on average (4% of its mean size), either way. The first molecule's moved by over 0.1 eV in five, and by 0.69 eV (32%) at most.", "Every molecule takes one form, that of the first on the clean face, and counts only if it lies about as close to the face as that. Later reactions, such as further bonds to the face or cross-links, are left out, as are the barriers to adding each molecule. The cell holds a whole number of molecules, so the density comes in steps of 0.67 per nm². A real layer has disorder and gaps that so small a cell can't show.", "Energies are electronic ones, extrapolated to no smearing, with no zero-point, thermal or entropy terms and no spin–orbit coupling. They hold for this slab and coverage, and the slab's size wasn't varied for this case.", "These are calculated steps on ideal slabs, and no forecast of whether or where a film grows, even where the methods agree. A rule that we built on such steps called 22 of 50 published cases of selective deposition rightly (44%), where always saying “no selectivity” gets 25."], "doubts": ["Some of these results are doubtful; see the notes after them."], "coverages": {"about": "An energy of adding is the equation's, for each molecule that was added since the row before, and is negative where that is favourable. Heights are those of each molecule's top atom above the clean face's four highest heavy atoms. The hidden share and the widest opening (a circle's diameter) are of the molecules' van der Waals spheres, seen from straight above. The spacing is the mean distance to the nearest molecule's foot. Charges are Bader's, for each molecule's largest fragment. All but the energies are r²SCAN+rVV10's.", "in_order": [{"molecules": 0, "per_nm2": 0.0, "dipole_e_Å": 0.07, "work_function_eV": 4.96}, {"molecules": 1, "per_nm2": 0.7, "energy_of_adding_eV": {"r²SCAN+rVV10": -2.56, "rev-vdW-DF2": -2.29, "optB88-vdW": -2.44, "RPBE": -0.76}, "bonds_to_the_face": {"O–W": {"for_each_molecule": 3.0, "mean_Å": 2.18}}, "heights_Å": [5.2], "spacing_Å": 12.9, "hidden_share": 0.28, "widest_opening_Å": 7.9, "charge_e": -0.71, "dipole_e_Å": 0.61, "work_function_eV": 4.29}, {"molecules": 2, "per_nm2": 1.3, "bonds_to_the_face": {"O–W": {"for_each_molecule": 3.0, "mean_Å": 2.2}}, "heights_Å": [5.2, 5.4], "spacing_Å": 4.8, "hidden_share": 0.56, "widest_opening_Å": 5.8, "charge_e": -0.73, "dipole_e_Å": 0.92, "work_function_eV": 3.91}, {"molecules": 3, "per_nm2": 2.0, "bonds_to_the_face": {"O–W": {"for_each_molecule": 3.0, "mean_Å": 2.22}}, "heights_Å": [5.5, 5.7, 5.7], "spacing_Å": 4.8, "hidden_share": 0.79, "widest_opening_Å": 3.9, "charge_e": -0.73, "dipole_e_Å": 1.04, "work_function_eV": 3.76}, {"molecules": 4, "per_nm2": 2.7, "bonds_to_the_face": {"O–W": {"for_each_molecule": 3.0, "mean_Å": 2.21}}, "heights_Å": [5.7, 5.8, 6.1, 7.2], "spacing_Å": 5.0, "hidden_share": 0.95, "widest_opening_Å": 1.2, "charge_e": -0.73, "dipole_e_Å": 1.25, "work_function_eV": 3.51}, {"molecules": 5, "per_nm2": 3.4, "bonds_to_the_face": {"O–W": {"for_each_molecule": 3.0, "mean_Å": 2.24}}, "heights_Å": [6.3, 7.7, 8.0, 8.5, 8.5], "spacing_Å": 4.4, "hidden_share": 0.95, "widest_opening_Å": 1.7, "charge_e": -0.71, "dipole_e_Å": 1.65, "work_function_eV": 3.04}, {"molecules": 6, "per_nm2": 4.0, "bonds_to_the_face": {"O–W": {"for_each_molecule": 2.8, "mean_Å": 2.24}}, "formulas_after_protons_moved": {"SiC₄H₁₁O₃": 4, "SiC₄H₁₀O₃": 1, "SiC₄H₁₂O₃": 1}, "heights_Å": [6.4, 8.2, 8.4, 8.5, 8.7, 8.8], "spacing_Å": 4.4, "hidden_share": 0.99, "widest_opening_Å": 0.6, "charge_e": -0.7, "dipole_e_Å": 2.1, "work_function_eV": 2.5}, {"molecules": 7, "per_nm2": 4.7, "bonds_to_the_face": {"O–W": {"for_each_molecule": 2.9, "mean_Å": 2.26}}, "formulas_after_protons_moved": {"SiC₄H₁₁O₃": 5, "SiC₄H₁₂O₃": 1, "SiC₄H₁₀O₃": 1}, "heights_Å": [8.1, 8.5, 8.6, 8.6, 8.7, 8.7, 9.2], "spacing_Å": 4.3, "hidden_share": 0.99, "widest_opening_Å": 0.7, "charge_e": -0.7, "dipole_e_Å": 1.99, "work_function_eV": 2.63}, {"molecules": 8, "per_nm2": 5.4, "is": "the full layer", "bonds_to_the_face": {"O–W": {"for_each_molecule": 2.6, "mean_Å": 2.23}}, "formulas_after_protons_moved": {"SiC₄H₁₁O₃": 6, "SiC₄H₁₀O₃": 1, "SiC₄H₁₂O₃": 1}, "heights_Å": [8.5, 8.5, 8.6, 8.7, 8.9, 9.1, 9.2, 9.5], "spacing_Å": 3.9, "hidden_share": 1.0, "widest_opening_Å": 0.0, "charge_e": -0.69, "dipole_e_Å": 2.04, "work_function_eV": 2.56}, {"molecules": 9, "per_nm2": 6.1, "is": "one more than the full layer", "bonds_to_the_face": {"O–W": {"for_each_molecule": 2.4, "mean_Å": 2.22}}, "formulas_after_protons_moved": {"SiC₄H₁₀O₃": 1, "SiC₄H₁₁O₃": 7, "SiC₄H₁₂O₃": 1}, "heights_Å": [8.8, 9.1, 9.2, 9.2, 9.2, 9.3, 9.4, 9.9, 9.9], "spacing_Å": 3.6, "hidden_share": 1.0, "widest_opening_Å": 0.0, "charge_e": -0.68, "dipole_e_Å": 1.79, "work_function_eV": 2.86}]}, "full_layer": {"criterion": "By our own criterion the layer is full once further molecules would each gain over 1.6 eV less than the first, on average. That is, roughly and within bounds of our own, how much more weakly a molecule could bind and still be taken up and stay at 200 °C.", "molecules": 8, "per_nm2": 5.4, "count_by_each_method_among_the_listed_coverages": {"r²SCAN+rVV10": 8, "rev-vdW-DF2": 8, "optB88-vdW": 8, "RPBE": 7}}, "values": [{"quantity": "the energy of adding the first molecule", "eV": {"r²SCAN+rVV10": -2.56, "rev-vdW-DF2": -2.29, "optB88-vdW": -2.44, "RPBE": -0.76}, "agreement": "The slab's 3 methods with dispersion agree on the sign, and span 0.27 eV, or 11% of r²SCAN+rVV10's value. RPBE, without dispersion, has the same sign as r²SCAN+rVV10."}, {"quantity": "the mean energy of adding a molecule, up to the full layer", "eV": {"r²SCAN+rVV10": -2.71, "rev-vdW-DF2": -2.4, "optB88-vdW": -2.64, "RPBE": -0.2}, "agreement": "The slab's 3 methods with dispersion agree on the sign, and span 0.31 eV, or 11% of r²SCAN+rVV10's value. RPBE, without dispersion, has the same sign as r²SCAN+rVV10."}], "notes": ["On a 3×3 mesh of k-points, r²SCAN+rVV10 moves the first molecule's energy by -0.03 eV (1%).", "On a 3×3 mesh of k-points, r²SCAN+rVV10 moves the full layer's mean energy by +0.01 eV (1%).", "optB88-vdW's values are less sure, since the program warned of the cell with 7 molecules, the cell with 8 molecules and the cell with 9 molecules (density in vacuum).", "rev-vdW-DF2's values are less sure, since the program warned of the cell with 7 molecules, the cell with 8 molecules and the cell with 9 molecules (density in vacuum).", "RPBE's values are less sure, since the program warned of the cell with 7 molecules, the cell with 8 molecules and the cell with 9 molecules (density in vacuum)."], "structure": {"about": "The full layer as r²SCAN+rVV10 relaxed it, in Å, without the hydrogens on carbon. The vacuum lies along +z.", "cell_in_the_plane": [[12.94, 0.0], [-5.99, 11.47]], "molecules": ["Si 3.61 11.98 15.48; C 3.46 13.58 20.78; C 3.80 12.52 19.73; C 3.45 12.92 18.30; C 3.78 11.79 17.32; O 4.17 10.51 14.91; O 4.43 13.23 14.88; H 4.11 14.77 15.10; O 2.01 12.19 15.00; H 1.76 13.17 15.04", "Si 5.97 7.33 15.37; C 3.81 8.65 20.19; C 4.52 7.59 19.36; C 4.82 8.05 17.93; C 5.71 7.05 17.19; O 7.04 6.26 14.79; O 6.74 8.78 14.98; H 6.12 9.54 15.06; O 4.51 7.51 14.71; H 3.20 6.99 14.95", "Si -3.13 5.53 15.89; C -4.43 5.76 21.11; C -4.86 5.29 19.73; C -3.89 5.68 18.63; C -4.26 5.08 17.28; O -2.83 4.28 14.88; O -1.70 5.98 16.57; H -1.75 6.91 16.86; O -3.53 6.85 14.99; H -4.56 6.79 14.92", "Si 1.58 5.29 15.42; C -0.09 6.37 20.56; C 1.10 6.23 19.62; C 0.66 5.96 18.18; C 1.75 5.39 17.29; O 2.39 4.02 14.83; O 2.23 6.66 14.79; H 3.40 9.86 14.97; O 0.02 5.33 14.87; H -0.65 5.68 15.52", "Si 0.53 9.55 15.41; C -0.66 10.29 20.07; C 0.52 11.01 19.43; C 0.45 11.00 17.90; C 0.78 9.64 17.27; O 1.96 9.38 14.72; O -0.47 10.79 14.90; H -0.39 11.70 15.21; O -0.39 8.23 14.92; H -1.27 8.25 15.32", "Si 5.81 3.35 15.43; C 5.10 3.14 20.31; C 4.17 2.64 19.21; C 4.40 3.32 17.87; C 5.80 3.18 17.28; O 7.30 3.20 14.83; O 4.85 4.62 14.92; H 3.85 4.37 15.00; O 4.96 2.01 14.88; H 3.96 1.91 15.00", "Si 1.00 1.43 15.41; C 0.56 1.62 20.29; C 0.06 2.73 19.36; C -0.17 2.30 17.92; C 1.06 1.68 17.26; O 2.49 1.30 14.81; O -0.10 2.53 14.84; H -1.06 2.21 15.00; O 0.23 -0.01 14.97; H 0.90 -0.74 14.96", "Si -3.26 9.80 16.43; C -4.94 9.65 21.46; C -5.37 9.40 20.03; C -4.27 9.68 19.02; C -4.69 9.48 17.56; O -3.50 9.79 14.85; O -2.13 8.65 16.93; H -1.50 9.06 17.54; O -2.58 11.23 16.89; H -2.68 11.86 16.16"], "atoms_of_the_face_that_they_are_bonded_to": "W 2.33 3.84 12.68; W 2.13 6.58 12.61; W -0.59 8.16 12.66; W -0.76 10.88 12.64; W 5.03 2.13 12.61; W 4.83 4.88 12.63; W 4.60 7.65 12.64; W 1.92 9.29 12.64; W 7.77 0.57 12.63; W 7.52 3.30 12.71; W 7.27 6.03 12.68; W 4.43 10.42 12.63; W 10.27 1.67 12.65; W 10.05 4.37 12.65; W -3.12 7.10 12.70; W 7.09 8.77 12.65; W 0.00 0.00 12.64; W -0.15 2.73 12.64; W -0.35 5.45 12.68; W -3.30 9.82 12.80; W 2.52 1.10 12.69"}, "notes_on_the_results": {"doubts": ["The program warned of the cell with 8 molecules (density in vacuum).", "The program warned of the cell with 9 molecules (density in vacuum)."]}, "run_times": ["search for a layer's packing with the learned potential PET-MAD and D3(BJ), 10 runs (103 to 274 atoms): 241 to 1,645 s each on 32 vCPUs (AMD EPYC, Intel Xeon).", "r²SCAN+rVV10 relaxation, with the learned potential PET-MAD choosing the steps, 3 runs (84 to 217 atoms): 119 to 1,447 s each on 16 vCPUs (AMD EPYC, Intel Xeon).", "r²SCAN+rVV10 single point, with a search for lower electronic states, 12 runs (84 to 255 atoms): 864 to 4,256 s each on 16 vCPUs (AMD EPYC, Intel Xeon).", "anneals by molecular dynamics, and relaxations with a learned potential, and not DFT, 9 runs (103 to 255 atoms): 136 to 194 s each on one shared H100.", "r²SCAN+rVV10 start of a relaxation, with the learned potential PET-MAD choosing the steps, 43 runs (103 to 255 atoms): 160 to 1,160 s each on 16 vCPUs (AMD EPYC, Intel Xeon).", "r²SCAN+rVV10 relaxation of a molecule in the DFT code, with the learned potential PET-MAD choosing the steps, 2 runs (2 to 20 atoms): 11 to 125 s each on 8 vCPUs (AMD EPYC, Intel Xeon).", "r²SCAN+rVV10 single point of a molecule in the DFT code, with a search for lower electronic states, 2 runs (2 to 20 atoms): 20 to 53 s each on 8 vCPUs (AMD EPYC).", "search for a layer's weakest molecule with the learned potential PET-MAD and D3(BJ) (236 atoms): 295 s on 16 vCPUs (AMD EPYC).", "rev-vdW-DF2 single point, with a search for lower electronic states, 11 runs (84 to 255 atoms): 438 to 1,340 s each on 16 vCPUs (AMD EPYC, Intel Xeon).", "optB88-vdW single point, with a search for lower electronic states, 11 runs (84 to 255 atoms): 527 to 2,048 s each on 16 vCPUs (AMD EPYC, Intel Xeon).", "RPBE single point, with a search for lower electronic states, 11 runs (84 to 255 atoms): 494 to 1,737 s each on 16 vCPUs (AMD EPYC, Intel Xeon).", "rev-vdW-DF2 single point of a molecule in the DFT code, with a search for lower electronic states, 2 runs (2 to 20 atoms): 18 to 62 s each on 8 vCPUs (AMD EPYC, Intel Xeon).", "optB88-vdW single point of a molecule in the DFT code, with a search for lower electronic states, 2 runs (2 to 20 atoms): 16 to 60 s each on 8 vCPUs (AMD EPYC, Intel Xeon).", "RPBE single point of a molecule in the DFT code, with a search for lower electronic states, 2 runs (2 to 20 atoms): 9 to 45 s each on 8 vCPUs (AMD EPYC, Intel Xeon).", "r²SCAN+rVV10 single point, with a search for lower electronic states, 3 runs (84 to 236 atoms): 732 to 1,552 s each on 32 vCPUs (AMD EPYC, Intel Xeon)."]}